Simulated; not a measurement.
{"formula": "PtCu3Au", "space_group": "C2/c", "property": "Bader charges", "method": {"name": "r²SCAN, with Bader's analysis of the density", "program": "our DFT code", "known_error": "In our tests on over 100 crystals, our DFT code's and VASP's mean charges of an element differed by 0.01 e in the median, and by about 0.3 e at most, in perchlorates, where our DFT code's match a calculation with all the electrons."}, "notes": ["Sites are numbered by element in the order of the structure's list, and are given only where an element's atoms differ by 0.05 e or more.", "A Bader charge is not an oxidation state: in a salt it's usually smaller, and in an alloy it also counts how the atoms share the space.", "Our own script averages the atoms' charges, and gives any maximum of the density on a bond between two like atoms of a non-metal or metalloid to those atoms.", "Electrons between the atoms, as in an electride, count as an atom's unless the density has a maximum there.", "The values leave out spin–orbit coupling."], "values": {"mean_charges_e": {"Pt": -0.55, "Cu": 0.31, "Au": -0.37}, "charges_of_unlike_sites_e": {"Cu1": 0.27, "Cu2": 0.38, "Cu3": 0.27}, "mean_basin_volumes_Å3": {"Pt": 17.8, "Cu": 10.8, "Au": 17.4}}, "structure": {"cell": {"a": 4.513, "b": 13.676, "c": 4.52, "beta": 104.29}, "sites": [["Pt", "4e", 0, 0.145, 0.25], ["Cu", "4e", 0, 0.5466, 0.25], ["Cu", "4e", 0, 0.7501, 0.25], ["Cu", "4e", 0, 0.9548, 0.25], ["Au", "4e", 0, 0.3527, 0.25]], "relaxed_in": "r²SCAN", "starting_structure": "a calculated one from the Alexandria database"}, "ground_state": {"method": "r²SCAN", "program": "our DFT code", "energy_above_hull_meV_per_atom": 22, "magnetic_order": "none"}, "run_times": {"this_property": ["Our DFT code, r²SCAN single point with Bader charges (10 atoms, 675 k-points): 50 s on 16 vCPUs (Intel Xeon)."]}}